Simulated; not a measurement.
{"material": "amorphous Ta₆₈B₃₂", "nominal_atomic_percent": {"B": 32.0, "Ta": 68.0}, "how_its_cells_were_made": "The learned potential PET-MAD-S 1.6 cooled 6 melts of about 100 atoms (starting temperature 4500 K) at 120 K/ps, with its pressure corrected to DFT's, to 45% of their starting temperature, and then to 300 K in a few ps. VASP, in r²SCAN at one k-point, without spin, then relaxed each glass's atoms and volume at 0 K. So fast a quench leaves more disorder than a real glass has, and the composition may really crystallise or unmix.", "cell": "Number 4 of 6. One cell's values scatter about the glass's.", "atoms_in_the_cell": {"B": 32, "Ta": 68}, "structure": {"method": "A learned potential's quench, relaxed in r²SCAN by VASP.", "cubic_cell_side_angstrom": 11.299, "positions_angstrom": {"B": [[1.2, 9.53, 0.23], [4.64, 3.47, 0.7], [7.89, 1.84, 8.59], [3.03, 3.34, 5.48], [4.48, 7.15, 9.21], [4.1, 4.71, 4.95], [5.65, 0.48, 9.92], [5.39, 4.81, 3.68], [4.45, 11.06, 2.86], [5.61, 8.24, 4.5], [10.68, 6.14, 6.04], [7.78, 2.38, 2.14], [8.4, 5.59, 2.17], [10.33, 7.2, 10.86], [8.43, 7.42, 1.86], [4.4, 0.3, 8.74], [0.29, 2.98, 0.09], [6.4, 4.57, 7.54], [9.68, 9.17, 4.26], [1.97, 3.87, 7.61], [0.47, 4.47, 1.02], [3.07, 8.58, 8.58], [8.93, 0.58, 7.97], [1.36, 1.47, 0.18], [0.37, 6.65, 7.45], [10.77, 1.54, 0.84], [3.23, 3.61, 8.97], [9.63, 10.68, 3.35], [3.61, 6.33, 10.61], [4.75, 0.95, 6.08], [4.23, 10.85, 10.48], [1.69, 3.52, 4.31]], "Ta": [[0.71, 2.2, 5.86], [5.58, 10.65, 4.71], [2.24, 10.81, 9.43], [8.85, 9.51, 8.33], [2.98, 11.12, 1.21], [5.66, 2.43, 8.35], [9.04, 6.9, 4.13], [9.92, 1.77, 3.47], [3.4, 8.62, 10.94], [0.45, 10.67, 4.87], [8.36, 8.79, 11.04], [3.86, 1.81, 10.57], [10.35, 8.87, 1.8], [10.84, 4.92, 10.29], [4.08, 5.95, 1.45], [8.72, 2.46, 6.49], [7.58, 9.36, 2.95], [6.91, 2.29, 11.04], [5.18, 4.74, 9.97], [5.87, 7.46, 11.29], [5.52, 2.94, 5.45], [0.44, 11.13, 2.08], [6.57, 4.37, 1.38], [6.66, 0.11, 7.27], [2.45, 4.11, 11.22], [8.15, 4.13, 9.03], [7.57, 0.91, 4.0], [10.66, 4.43, 4.44], [3.08, 1.21, 4.3], [1.64, 5.34, 2.78], [0.0, 11.29, 7.69], [9.79, 2.1, 9.9], [1.8, 8.33, 6.65], [3.65, 3.59, 2.89], [8.49, 5.29, 6.42], [3.01, 9.65, 4.23], [1.99, 8.3, 2.13], [3.1, 1.8, 7.37], [2.27, 6.08, 8.76], [4.15, 4.84, 7.18], [10.92, 4.3, 7.5], [8.23, 6.01, 11.15], [6.72, 6.79, 8.47], [4.55, 8.0, 6.75], [9.52, 3.56, 1.2], [9.16, 11.02, 5.79], [1.72, 5.36, 5.81], [10.9, 10.97, 10.59], [5.48, 9.46, 9.11], [0.45, 8.45, 9.3], [9.57, 6.79, 8.61], [3.65, 6.82, 4.24], [1.03, 2.55, 2.34], [3.58, 10.49, 6.86], [4.71, 8.74, 2.31], [8.76, 0.36, 1.26], [7.78, 3.97, 3.91], [7.46, 8.5, 5.96], [1.32, 6.69, 0.12], [6.11, 6.0, 5.54], [1.14, 2.4, 9.22], [10.49, 6.22, 1.77], [5.86, 10.71, 0.72], [0.44, 7.59, 4.22], [7.87, 11.27, 9.98], [6.48, 6.69, 2.85], [5.53, 1.78, 2.39], [10.37, 8.48, 6.44]]}}, "density": {"method": "The volume that VASP's r²SCAN gave after the learned potential's quench.", "known_error": "Against 31 measured amorphous metals it was 3% high on average, and its root-mean-square error in a change was 9%.", "g_per_cm3": 14.6}, "resistivity": {"method": "Calculated by the Kubo–Greenwood formula, in r²SCAN without spin, by our plane-wave PAW DFT code, at 500 eV on a shifted 3×3×3 mesh. The formula's delta function is broadened to a half-width of 0.1 eV at 1/e of its height. The conductivity is averaged over the axes. The structure is VASP's relaxed one, with no thermal motion, so the temperature enters only by the Fermi function. Spin–orbit coupling, localisation beyond the cell, and a real sample's impurities, voids and surfaces are left out.", "known_error": "It narrowly missed our bar on 93 measured amorphous metals with under 40% of Mn, Fe and Co. It was about 10% low on average, and the root-mean-square error of the logarithm was 26% (32% among films), against 53% for one constant. By a split made afterwards, the 71 that are based on transition metals give 21% against 28%, with 83% of clearly different pairs in the right order, where our bar is 85%. All ten that measure over 300 µΩ cm came out at 0.4 to 0.7 of that. Only one of the 93 held nitrogen, and none was a boride or phosphide of an early transition metal.", "cautions": ["Some of these results are doubtful; see the notes after them."], "at_300_k_microohm_cm": 173.0, "at_other_broadenings_microohm_cm": {"0.05 eV": 158.0, "0.2 eV": 172.0, "0.4 eV": 167.0}, "notes_on_the_results": {"cautions": ["In this cell, the program found no broadening at which the conductivity is level at 300 K.", "Among the checked alloys that were calculated at 100 to 200 µΩ cm, one constant did as well as this method (22%), so a small difference from another such alloy may not be real."]}}, "density_of_states": {"method": "Our sums over the same levels, in r²SCAN without spin, by our plane-wave PAW DFT code, each broadened by exp(−x²/s²) with s = 0.15 eV, and counting both spins.", "known_error": "It wasn't checked against measurements. A measured Sommerfeld coefficient is larger than the bare one, by the electrons' coupling to vibrations and spins.", "at_the_fermi_level_per_ev_and_atom": 0.52}, "run_times": ["r²SCAN ground state and Kubo–Greenwood sums in our DFT code (100 atoms): 171 s on 16 vCPUs (AMD EPYC)."]}